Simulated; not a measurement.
{"formula": "RhSi4As4", "space_group": "P1", "property": "relaxed structure and formation energy", "method": {"name": "r²SCAN", "program": "dft", "known_error": "On compounds other than oxides and halides in our tests, it missed measured formation enthalpies by 0.06 eV per atom and volumes by 1.6% on average. Its competing phases and elements may have used any of our builds. Put on one zero, their energies agreed within 0.13 meV per atom in nine of ten, but about one magnetic run in fifty ended in another state."}, "notes": ["A learned potential took the relaxation's first steps, and DFT finished it. No distortion of lower symmetry was looked for, except any that an order of spins or orbitals brings, so the crystal may be unstable against one.", "The hull is built from a list of measured and predicted phases of these elements, in the same method. Most of those were relaxed by a learned potential and then loosely by DFT, which in a few left the potential's cell as it was.", "In our tests the cohesive energies of 22 transition metals missed by 0.4 eV per atom on average, and a compound carries its elements' errors in proportion.", "The states at the Fermi level are averaged over about 0.1 eV.", "A label such as Si1 counts that element's sites, in the structure's order.", "The formation energy is relative to fcc Rh, diamond Si and black As (not its usual form).", "Our list of phases has no other structure of this formula, so none was compared."], "values": {"formation_energy_eV_per_atom": -0.21, "energy_above_hull_meV_per_atom": 77, "cohesive_energy_eV_per_atom": 4.17, "band_gap_eV": 0.0, "states_at_fermi_level_per_eV_per_atom": 0.32, "unenhanced_sommerfeld_coefficient_mJ_per_K2_per_mol_of_atoms": 0.76, "density_g_per_cm3": 4.95, "volume_Å3_per_atom": 19.2, "magnetic_order": "none", "dimensions_of_bonding": 3, "is_polar": true, "nearest_neighbours_Å": {"Rh–Si": 2.32, "Si–As": 2.34}, "neighbours": {"Rh": "3 Si (1 at 2.32, 1 at 2.33 and 1 at 2.34 Å) and 3 As (1 at 2.61, 1 at 2.63 and 1 at 2.64 Å)", "Si1": "4 As (1 at 2.34, 1 at 2.37 and 2 at 2.38 Å) [SiAs₄ tetrahedron, angles 103 to 121°]", "Si2, Si3 and Si4": "1 Rh at 2.32 to 2.34 Å and 3 As at 2.38 to 2.45 Å [SiAs₃, with angles of 91 to 109°]", "As1, As2 and As3": "3 Si at 2.34 to 2.45 Å and 1 Rh at 2.61 to 2.64 Å", "As4": "4 Si (2 at 2.38, 1 at 2.44 and 1 at 2.45 Å)"}, "shortest_distances_of_other_pairs_Å": {"Si–Si": 3.15}, "lowest_mixture_of_other_formulas": [{"formula": "RhSi3As3", "space_group": "Cm", "share_of_atoms": 0.778, "formation_energy_eV_per_atom": -0.334, "structure_is_from": "our own calculations"}, {"formula": "SiAs", "space_group": "Cmc2_1", "share_of_atoms": 0.222, "formation_energy_eV_per_atom": -0.124, "structure_is_by_analogy": true}], "energy_above_that_mixture_meV_per_atom": 77}, "structure": {"cell": {"a": 5.179, "b": 5.954, "c": 6.437, "alpha": 84.53, "beta": 68, "gamma": 70.01}, "sites": [["Rh", "1a", 0, 0, 0], ["Si", "1a", 0.2381, 0.3696, 0.4386], ["Si", "1a", 0.3464, 0.6197, 0.8939], ["Si", "1a", 0.6851, 0.7969, 0.2265], ["Si", "1a", 0.8517, 0.9895, 0.703], ["As", "1a", 0.1679, 0.0396, 0.3261], ["As", "1a", 0.3431, 0.2497, 0.7696], ["As", "1a", 0.6282, 0.4359, 0.1271], ["As", "1a", 0.7651, 0.6693, 0.575]], "relaxed_in": "r²SCAN", "before_relaxation": {"source": "a calculated one from the Open Quantum Materials Database", "space_group": "P1", "cell": {"a": 5.218, "b": 5.99, "c": 6.494, "alpha": 84.55, "beta": 67.99, "gamma": 70.06}, "sites": [["Rh", "1a", 0, 0, 0], ["Si", "1a", 0.2387, 0.3647, 0.436], ["Si", "1a", 0.343, 0.6162, 0.8955], ["Si", "1a", 0.6862, 0.7935, 0.2264], ["Si", "1a", 0.8517, 0.9868, 0.7029], ["As", "1a", 0.1667, 0.0332, 0.3234], ["As", "1a", 0.3413, 0.2445, 0.7695], ["As", "1a", 0.6326, 0.4305, 0.1241], ["As", "1a", 0.7631, 0.665, 0.5759]]}}, "notes_on_the_results": {"notes": ["Through its 3 As, Rh shares corners with 9 Si. Through its 4 As, Si1 shares corners with 3 Rh and 9 Si (Si–As–Si 92 to 124°). Through their 3 As, Si2 to Si4 each share corners with 2 Rh and 7 Si (Si–As–Si 92 to 124°).", "No lower state came from starting with parallel or opposed spins."]}, "run_times": {"relaxation_and_ground_state": ["The learned potential PET-MAD, first guess at the structure, which DFT may not use (9 atoms): 12 s on 4 vCPUs (AMD EPYC).", "r²SCAN single point (9 atoms, 72 k-points, spin-polarised): 24 s on 4 vCPUs (AMD EPYC).", "r²SCAN single point, 11 runs: from 8 s (9 atoms, 210 k-points, light settings) to 26 s (18 atoms, 112 k-points, spin-polarised, light settings) on 16 vCPUs, summing to 2.8 min.", "r²SCAN relaxation, 2 runs (9 atoms): 25 s (245 k-points, 7 steps) and 43 s (560 k-points, 5 steps) on 16 vCPUs (AMD EPYC).", "r²SCAN single point with band energies (9 atoms, 280 k-points, bands at 684 k-points): 32 s on 16 vCPUs (Intel Xeon).", "Together these used 73 vCPU-minutes."]}}